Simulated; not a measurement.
{"formula": "Tl2VCl4", "space_group": "I4/mmm", "property": "electric field gradients and quadrupole couplings", "method": {"name": "r²SCAN+U+rVV10 (U = 1 eV on V)", "program": "dft", "known_error": "In our tests on 74 crystals, none a known magnet or with a U, 83 quadrupole couplings lay typically 10% from the measured ones, but small ones can be far off, and in four salts with nearly degenerate d orbitals Fe's Mössbauer splittings were mostly 1.6 to 3 times too large."}, "notes": ["The gradients are for atoms at rest. Vzz is the tensor's principal value of largest size. A coupling is the size of eQVzz/h, for the isotope's tabulated quadrupole moment Q (Stone, IAEA, INDC(NDS)-0833, 2021). A site's number counts its element's sites in the structure's order.", "Spin–orbit coupling is left out, which can move the gradients at and beside Tl. In our tests it moved some heavy elements' by next to nothing, and Bi's in Bi₂Se₃ by over half.", "We haven't compared a gradient at Tl with measurement, so the known error doesn't cover it.", "The gradients are those of the magnetic state, whose order, uneven filling of the orbitals or slight distortion can give a site a gradient or an asymmetry that the structure's symmetry forbids. Where it makes a site's atoms differ, the largest is given. An NQR line leaves out the hyperfine field of that order, which would split it.", "The remaining notes are on the crystal's structure and ground state.", "In our tests on five chlorides and bromides, the gap in r²SCAN with a U was up to 1.5 eV too narrow.", "With spin–orbit coupling a gap in r²SCAN+U+rVV10 is usually too narrow, so it needn't be nearer the real one than the gap without.", "r²SCAN+U+rVV10 can choose the wrong magnetic order, or give one to a crystal that really has none."], "structure": {"cell": {"a": 4.897, "c": 15.777}, "sites": [["Tl", "4e", 0, 0, 0.3563], ["V", "2a", 0, 0, 0], ["Cl", "4c", 0, 0.5, 0], ["Cl", "4e", 0, 0, 0.1583]], "relaxed_in": "r²SCAN+U+rVV10 (U = 1 eV on V)", "starting_structure": "a calculated one from the Alexandria database"}, "values": {"sites": {"Tl": {"Vzz_1e21_V_per_m2": -3.43, "asymmetry": 0.0}, "V": {"Vzz_1e21_V_per_m2": -1.04, "asymmetry": 0.0, "isotope": "51V", "quadrupole_coupling_size_MHz": 1.3, "highest_NQR_line_MHz": 0.279}, "Cl1": {"Vzz_1e21_V_per_m2": 8.24, "asymmetry": 0.14, "Vzz_axis": "at right angles to c (towards a neighbouring V)", "isotope": "35Cl", "quadrupole_coupling_size_MHz": 16.3, "highest_NQR_line_MHz": 8.17}, "Cl2": {"Vzz_1e21_V_per_m2": 5.29, "asymmetry": 0.0, "Vzz_axis": "along c (towards a neighbouring V)", "isotope": "35Cl", "quadrupole_coupling_size_MHz": 10.5, "highest_NQR_line_MHz": 5.23}}}, "ground_state": {"method": "r²SCAN+U+rVV10", "program": "dft", "energy_above_hull_meV_per_atom": 26, "magnetic_order": "antiferromagnetic"}, "notes_on_the_results": {"notes": ["By Löwdin's projections, Cl1's p orbital along the axis of Vzz holds 1.76 electrons, and the two across it 1.87 each on average; Cl2's p orbital along the axis of Vzz holds 1.78 electrons, and the two across it 1.87 each on average. These counts move charge from anions to cations, so they compare only between sites with like neighbours, and to about 0.03 electron. In our tests an imbalance of under 0.2 electron followed the gradient poorly."]}, "run_times": {"this_property": ["r²SCAN+U+rVV10 single point with electric field gradients (14 atoms, 120 k-points, spin-polarised): 14 s on 16 vCPUs (Intel Xeon).", "r²SCAN+U+rVV10 single point (14 atoms, 120 k-points, spin-polarised): 27 s on 16 vCPUs (Intel Xeon).", "Together these used 11 vCPU-minutes."]}}